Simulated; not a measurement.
{"formula": "Sc4PdAl", "space_group": "F-43m", "property": "a calculation that gave no result", "of": {"calculation": "magnetocrystalline anisotropy", "settings": {"functional": "r2SCAN", "self-consistent": false}}, "method": {"name": "magnetocrystalline anisotropy, for the crystal as relaxed in r²SCAN", "program": "dft"}, "caution": "The crystal's structure or ground state is in some doubt; see the notes after the results.", "structure": {"cell": {"a": 12.678}, "sites": [["Sc", "16e", 0.1084, 0.1084, 0.1084], ["Sc", "24f", 0.3154, 0, 0], ["Sc", "24g", 0.5582, 0.25, 0.25], ["Pd", "16e", 0.8966, 0.8966, 0.8966], ["Al", "16e", 0.3315, 0.3315, 0.3315]], "relaxed_in": "r²SCAN", "starting_structure": "a calculated one from the Alexandria database"}, "ground_state": {"method": "r²SCAN", "program": "dft", "energy_above_hull_meV_per_atom": 8, "magnetic_order": "ferromagnetic"}, "notes_on_the_results": {"notes": ["No orbital moments are given, since the spins' response to spin–orbit coupling could not be solved. By its cubic symmetry the crystal has no anisotropy of second order.", "The remaining notes are on the crystal's structure and ground state.", "DFT often gives a metal weak moments that the real one lacks, so this one's may not be real."]}, "run_times": {"this_calculation": ["r²SCAN single point with force-theorem magnetic anisotropy, stopped by an error (24 atoms, 5×5×5 k-mesh, spin-polarised): 3.9 min on 16 vCPUs (Intel Xeon)."]}}